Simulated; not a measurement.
{"formula": "Hf4Ni2SbAs", "space_group": "Pm", "property": "plasma frequency and Fermi velocity", "method": {"name": "r²SCAN", "program": "The DFT code and BoltzTraP2 26.3.1", "known_error": "In our tests on 28 metals, its plasma frequencies missed the measured ones by 13% in the median and were mostly too high, most of all in the magnets Fe and FeSn, at 1.7 and 2.6 times the measured."}, "notes": ["BoltzTraP2 interpolated the bands from 390 irreducible k-points. The sums over the Fermi surface are at 300 K, without spin–orbit coupling. The plasma frequency is Drude's, unscreened. All electrons are taken to have one mean free path λ, which isn't calculated. Correlations that make electrons heavier are left out."], "structure": {"cell": {"a": 5.391, "b": 3.703, "c": 7.675, "beta": 109.02}, "sites": [["Hf", "1a", 0, 0, 0], ["Hf", "1a", 0.4737, 0, 0.4988], ["Hf", "1b", 0.0845, 0.5, 0.6694], ["Hf", "1b", 0.5192, 0.5, 0.1219], ["Ni", "1a", 0.4153, 0, 0.8658], ["Ni", "1b", 0.1553, 0.5, 0.2725], ["Sb", "1a", 0.9019, 0, 0.3613], ["As", "1b", 0.6442, 0.5, 0.7803]], "relaxed_in": "r²SCAN", "starting_structure": "a calculated one from the Open Quantum Materials Database"}, "values": {"plasma_frequency_eV": 2.89, "rms_fermi_velocity_1e5_m_per_s": 2.96, "resistivity_times_mean_free_path_1e-16_ohm_m2": 19.6, "lowest_plasma_frequency_eV": 1.79, "highest_plasma_frequency_eV": 4.04, "resistivity_times_mean_free_path_along_best_axis_1e-16_ohm_m2": 11.1, "resistivity_times_mean_free_path_along_worst_axis_1e-16_ohm_m2": 46.8}, "ground_state": {"method": "r²SCAN", "program": "dft", "energy_above_hull_meV_per_atom": 31, "magnetic_order": "none"}, "notes_on_the_results": {"notes": ["The plasma frequency is 4.04 eV along b, 2.33 at 7° from the normal to the bc plane and 1.79 at 7° from c, with a root mean square of 2.89. On their own k-mesh, these sums have 0.66 states per eV and atom at the Fermi level.", "The resistivity times λ is 11.1 × 10⁻¹⁶ Ω m² along b, 24.0 at 6° from a and 46.8 at 6° from the normal to the ab plane, with a harmonic mean of 19.6."]}, "run_times": {"this_property": ["r²SCAN single point with band energies, 3 runs (8 atoms, 320 k-points): from 22 s (bands at 160 k-points) to 35 s (bands at 320 k-points) on 16 vCPUs (AMD EPYC), summing to 92 s.", "BoltzTraP2, band interpolation and Boltzmann transport, 2 runs (8 atoms, 7 bands): 3 s (160 irreducible k-points) and 4 s (390 irreducible k-points) on 4 vCPUs (AMD EPYC).", "Together these used 25 vCPU-minutes."]}}